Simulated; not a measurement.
{"formula": "Y3PdAl2", "space_group": "P4/mmm", "property": "electric field gradients and quadrupole couplings", "method": {"name": "r²SCAN", "program": "our DFT code", "known_error": "In our tests on 74 crystals, 83 quadrupole couplings of various elements lay typically 10% from the measured ones, and within 25% four times in five, though small ones can be far off."}, "notes": ["The gradients are for atoms at rest. Vzz is the tensor's principal value of largest size. A coupling is the size of eQVzz/h, for the isotope's tabulated quadrupole moment Q (Stone, IAEA, INDC(NDS)-0833, 2021). A site's number counts its element's sites in the structure's order.", "The gradient at Pd is what is left of large parts that cancel. In our repeats of gradients over 0.3 × 10²¹ V/m² that passed our other checks, our DFT code's and VASP's sizes differed by over a quarter at 3 of 36 sites of Pd and 12 of 55 of Pt."], "caution": "Some of these results are doubtful; see the notes after them.", "values": {"sites": {"Y1": {"Vzz_1e21_V_per_m2": -0.57, "asymmetry": 0.0}, "Y2": {"Vzz_1e21_V_per_m2": 0.86, "asymmetry": 0.0}, "Pd": {"Vzz_1e21_V_per_m2": -3.06, "asymmetry": 0.0, "isotope": "105Pd", "quadrupole_coupling_size_MHz": 48.9, "highest_NQR_line_MHz": 14.7}, "Al": {"Vzz_1e21_V_per_m2": -0.27, "asymmetry": 0.0, "Vzz_axis": "along c", "isotope": "27Al", "quadrupole_coupling_size_MHz": 0.96, "highest_NQR_line_MHz": 0.288}}}, "structure": {"cell": {"a": 3.563, "c": 10.773}, "sites": [["Y", "1a", 0, 0, 0], ["Y", "2g", 0, 0, 0.3427], ["Pd", "1d", 0.5, 0.5, 0.5], ["Al", "2h", 0.5, 0.5, 0.1703]], "relaxed_in": "r²SCAN", "starting_structure": "a calculated one from the Alexandria database"}, "ground_state": {"method": "r²SCAN", "program": "our DFT code", "energy_above_hull_meV_per_atom": 42, "magnetic_order": "none"}, "notes_on_the_results": {"notes": ["By Löwdin's projections, Al's p orbital along the axis of Vzz holds 0.83 electrons, and the two across it 0.77 each on average. These counts move charge from anions to cations, so they compare only between sites with like neighbours, and to about 0.03 electron. In our tests an imbalance of under 0.2 electron followed the gradient poorly.", "At Y1, Y2 and Pd, a coarser mesh of k-points may change the gradient by up to a quarter, or by 0.04 × 10²¹ V/m² where it is small."]}, "run_times": {"this_property": ["Our DFT code, r²SCAN single point with electric field gradients (6 atoms, 2,890 k-points): 8 s on 16 vCPUs (AMD EPYC).", "Our DFT code, r²SCAN single point with electric field gradients (6 atoms, 1,296 k-points): 14 s on 4 vCPUs (AMD EPYC).", "Our DFT code, r²SCAN single point (6 atoms, 600 k-points): 9 s on 4 vCPUs (AMD EPYC).", "Together these used 3.7 vCPU-minutes."]}}